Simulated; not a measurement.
{"formula": "C6H14O6", "space_group": "P2_1", "property": "Bader charges", "method": {"name": "r²SCAN+rVV10, with Bader's analysis of the density", "program": "our DFT code", "known_error": "In our tests on over 100 crystals, our DFT code's and VASP's mean charges of an element differed by 0.01 e in the median, and by about 0.3 e at most, in perchlorates, where our DFT code's match a calculation with all the electrons."}, "notes": ["Sites are numbered by element in the order of the structure's list, and are given only where an element's atoms differ by 0.05 e or more.", "A Bader charge is not an oxidation state: in a salt it's usually smaller, and in an alloy it also counts how the atoms share the space.", "Our own script averages the atoms' charges, and gives any maximum of the density on a bond between two like atoms of a non-metal or metalloid to those atoms.", "The remaining notes are on the crystal's structure and ground state.", "In a crystal of molecules, the gap in r²SCAN+rVV10 was typically 35 to 45% narrower than by G₀W₀ in our tests."], "structure": {"cell": {"a": 4.826, "b": 18.212, "c": 4.911, "beta": 118.12}, "sites": [["C", "2a", 0.0824, 0, 0.3153], ["C", "2a", 0.0812, 0.1392, 0.3671], ["C", "2a", 0.1251, 0.8615, 0.3388], ["C", "2a", 0.2455, 0.2104, 0.3669], ["C", "2a", 0.2545, 0.0721, 0.3358], ["C", "2a", 0.2836, 0.9332, 0.3357], ["H", "2a", 0.0831, 0.1359, 0.5911], ["H", "2a", 0.1306, 0.4986, 0.9085], ["H", "2a", 0.1432, 0.9757, 0.742], ["H", "2a", 0.1258, 0.8563, 0.5619], ["H", "2a", 0.1054, 0.2564, 0.3783], ["H", "2a", 0.2368, 0.3069, 0.978], ["H", "2a", 0.2633, 0.8162, 0.318], ["H", "2a", 0.2798, 0.6175, 0.0577], ["H", "2a", 0.2777, 0.0772, 0.1247], ["H", "2a", 0.2918, 0.5457, 0.4478], ["H", "2a", 0.462, 0.1927, 0.1171], ["H", "2a", 0.4761, 0.2121, 0.5723], ["H", "2a", 0.5052, 0.9356, 0.5527], ["H", "2a", 0.53, 0.9067, 0.116], ["O", "2a", 0.0192, 0.4953, 0.4576], ["O", "2a", 0.1874, 0.3585, 0.9086], ["O", "2a", 0.24, 0.6403, 0.861], ["O", "2a", 0.2758, 0.2201, 0.0939], ["O", "2a", 0.348, 0.9376, 0.082], ["O", "2a", 0.4423, 0.5733, 0.4027]], "relaxed_in": "r²SCAN+rVV10", "starting_structure": "a measured one from the Crystallography Open Database"}, "values": {"mean_charges_e": {"C": 0.52, "H": 0.3, "O": -1.21}, "charges_of_unlike_sites_e": {"H1": 0.04, "H2": 0.05, "H3": 0.65, "H4": 0.02, "H5": 0.03, "H6": 0.64, "H7": 0.02, "H8": 0.64, "H9": 0.04, "H10": 0.65, "H11": 0.64, "H12": 0.03, "H13": 0.05, "H14": 0.64}, "mean_basin_volumes_Å3": {"C": 6.4, "H": 4.3, "O": 15.1}}, "ground_state": {"method": "r²SCAN+rVV10", "program": "our DFT code", "energy_above_hull_meV_per_atom": 179, "magnetic_order": "none"}, "run_times": {"this_property": ["Our DFT code, r²SCAN+rVV10 single point with Bader charges (52 atoms, 128 k-points): 29 s on 16 vCPUs (AMD EPYC)."]}}